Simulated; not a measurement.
{"formula": "Ag2CdSiTe4", "space_group": "I-42m", "property": "point defect", "of": {"defect": "interstitial H"}, "method": {"name": "HSE06 supercell at one k-point, with the atoms held where r²SCAN+rVV10 left them after a search in PBEsol, and corrected for its size", "program": "VASP 6.6.1, with our DFT code for the band gap and the permittivities, and pydefect 0.10.1 for the correction", "known_error": "Hydrogen's levels were 0.09 eV from measured ones on average in eight semiconductors."}, "notes": ["Charges from +1 to −1 were calculated, in a supercell of 48 atoms whose images lie 11.7 Å apart. There, at one mean-value k-point, away from Γ, VASP relaxed eleven defect structures with PBEsol, and then, with r²SCAN+rVV10, the best at each charge that the defect held. A relaxation stops, often at its first step in the second functional, once it is predicted to gain under 4 meV more in the first or 8 meV in the second, and that gain is counted. One that runs out of steps may have up to 50 meV left. The size correction (after Kumagai and Oba) uses a static permittivity of 11.0 to 12.1 by axis.", "Only its likeliest places were calculated, so a lower one may have been missed. Only the nearest neighbours are listed, so longer bonds may be left out.", "The remaining notes are on the crystal's structure and ground state.", "r²SCAN+rVV10 puts Cu's and Ag's filled d levels too high, so such a compound's gap is typically 0.6 to 1.1 eV too narrow, and can close.", "With spin–orbit coupling a gap in r²SCAN+rVV10 is usually too narrow, so it needn't be nearer the real one than the gap without."], "structure": {"cell": {"a": 6.269, "c": 12.613}, "sites": [["Ag", "4d", 0, 0.5, 0.25], ["Cd", "2a", 0, 0, 0], ["Si", "2b", 0, 0, 0.5], ["Te", "8i", 0.2276, 0.2276, 0.3785]], "relaxed_in": "r²SCAN+rVV10", "starting_structure": "a calculated one, made by putting other elements into a structure from the Materials Project or the Crystallography Open Database and relaxing it with the learned potential PET-OMat"}, "values": {"host_band_gap_eV": 1.11, "stable_charges": [1, -1], "transition_levels": [{"charges": "+1/-1", "above_valence_band_eV": 0.58, "below_conduction_band_eV": 0.53}]}, "ground_state": {"method": "r²SCAN+rVV10", "program": "our DFT code", "energy_above_hull_meV_per_atom": 13, "magnetic_order": "none"}, "notes_on_the_results": {"notes": ["VASP then ran HSE06 on three of the defect's structures and on the perfect cell, with the atoms held. Those are the states that were stable in r²SCAN or might become so, and the hybrid hasn't tested any other charge. The valence-band top is the perfect cell's highest level, moved by r²SCAN's step from its k-point to the true top, and the gap of 1.1 eV is HSE06's by our DFT code. These values leave out spin–orbit coupling, which narrows the ground state's gap by 0.19 eV.", "As the Fermi level rises through the gap, the defect's charge goes from +1 to −1. (+1/−1) lies 0.58 eV above the valence-band top and 0.53 eV below the conduction-band bottom. It takes more than one electron at once (negative U), and there the charge 0 lies 0.31 eV higher.", "Counting from the valence-band top, the study from r²SCAN+rVV10's energies, in the same gap, has (+1/−1) at 0.45 eV.", "At a charge of +1, it has 1 Te at 1.73 Å and 1 Ag at 2.00 Å. At a charge of −1, it has 1 Si at 1.47 Å, and one Si atom has moved 1.1 Å towards it."]}, "run_times": {"this_property": ["Our DFT code, r²SCAN single point, 2 runs (8 atoms): 8 s (36 k-points) and 8 s (147 k-points) on 4 vCPUs (AMD EPYC).", "Our DFT code, r²SCAN single point with band energies, 5 runs (8 atoms): from 7 s (5×5×5 k-mesh, bands at 11 k-points) to 16 s (5×5×5 k-mesh, bands at 61 k-points) on 4 vCPUs, summing to 55 s.", "Our DFT code, HSE06 single point with band energies (8 atoms, 75 k-points, bands at 2 k-points): 79 s on 16 vCPUs (AMD EPYC).", "Our DFT code, HSE06 single point (8 atoms, 75 k-points): 25 s on 16 vCPUs (Intel Xeon 6975P-C).", "Our DFT code, r²SCAN DFPT Γ-point phonons, permittivity and Born charges with their ground state (8 atoms, 147 k-points, further k-points of its own for the field's response): 4.5 min on 4 vCPUs (Intel Xeon 6975P-C).", "pydefect, finite-size charge corrections, 16 runs: 2 to 3 s each on 4 vCPUs, summing to 42 s.", "Its runs, timed or not, include those on the perfect crystal, and the semilocal search for the defect's structures."]}}